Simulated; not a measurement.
{"formula": "Rh5Al2As", "space_group": "Pbam", "property": "plasma frequency and Fermi velocity", "method": {"name": "r²SCAN", "program": "The DFT code and BoltzTraP2 26.3.1", "known_error": "In our tests on 28 metals, its plasma frequencies missed the measured ones by 13% in the median and were mostly too high, most of all in the magnets Fe and FeSn, at 1.7 and 2.6 times the measured."}, "notes": ["BoltzTraP2 interpolated the bands from 432 irreducible k-points. The sums over the Fermi surface are at 300 K, without spin–orbit coupling. The plasma frequency is Drude's, unscreened. All electrons are taken to have one mean free path λ, which isn't calculated. Correlations that make electrons heavier are left out."], "values": {"plasma_frequency_eV": 2.54, "rms_fermi_velocity_1e5_m_per_s": 2.11, "resistivity_times_mean_free_path_1e-16_ohm_m2": 17.7, "lowest_plasma_frequency_eV": 2.28, "highest_plasma_frequency_eV": 2.89, "resistivity_times_mean_free_path_along_best_axis_1e-16_ohm_m2": 14.1, "resistivity_times_mean_free_path_along_worst_axis_1e-16_ohm_m2": 22.1}, "structure": {"cell": {"a": 5.365, "b": 10.124, "c": 4.038}, "sites": [["Rh", "2a", 0, 0, 0], ["Rh", "4g", 0.1327, 0.2738, 0], ["Rh", "4h", 0.1681, 0.6051, 0.5], ["Al", "4h", 0.1216, 0.8532, 0.5], ["As", "2c", 0, 0.5, 0]], "relaxed_in": "r²SCAN", "starting_structure": "a calculated one, made by putting other elements into a structure from the Materials Project or the Crystallography Open Database and relaxing it with the learned potential PET-OMat"}, "ground_state": {"method": "r²SCAN", "program": "dft", "energy_above_hull_meV_per_atom": 47, "magnetic_order": "none"}, "notes_on_the_results": {"notes": ["The plasma frequency is 2.89 eV along c, 2.41 along b and 2.28 along a, with a root mean square of 2.54. On their own k-mesh, these sums have 0.76 states per eV and atom at the Fermi level.", "The resistivity times λ is 14.1 × 10⁻¹⁶ Ω m² along c, 18.7 along b and 22.1 along a, with a harmonic mean of 17.7."]}, "run_times": {"this_property": ["r²SCAN single point with band energies, 5 runs (16 atoms, 210 k-points): from 14 s (bands at 75 k-points) to 34 s (bands at 320 k-points) on 16 vCPUs (AMD EPYC), summing to 2.1 min.", "BoltzTraP2, band interpolation and Boltzmann transport, 3 runs (16 atoms, 8 bands): from 3 s (75 irreducible k-points) to 3 s (432 irreducible k-points) on 4 vCPUs (AMD EPYC), summing to 9 s.", "Together these used 34 vCPU-minutes."]}}